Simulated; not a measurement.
{"formula": "Ba2BiO4", "space_group": "P1", "property": "point defect", "of": {"defect": "Cl on O's site", "site": ["O", "1a", 0.63, 0.6256, 0.1806]}, "method": {"name": "HSE06 supercell at one k-point, with the atoms held where r²SCAN left them after a search in PBEsol, and corrected for its size", "program": "VASP 6.6.1, with our DFT code for the band gap and the permittivities, and pydefect 0.10.1 for the correction", "known_error": "Twenty donors' levels were 0.13 eV from measured ones on average, but the eight deeper than 0.1 eV were 0.3 off and the worst 1.2."}, "notes": ["Charges from +1 to −1 were calculated, in a supercell of 112 atoms whose images lie 12.4 Å apart. There, at one mean-value k-point, away from Γ, VASP relaxed eleven defect structures with PBEsol, and then, with r²SCAN, the best at each charge that the defect held. A relaxation stops, often at its first step in the second functional, once it is predicted to gain under 4 meV more in the first or 8 meV in the second, and that gain is counted. One that runs out of steps may have up to 50 meV left. The size correction (after Kumagai and Oba) uses a static permittivity of 20 to 31 by axis. Of three sites it is on the one that is lowest at a charge of +1, by 0.37 and 0.86 eV in PBEsol. Its other charges were started only there, and on another site its levels may differ. Of the 16 sites that O has, only three were calculated.", "Only the nearest neighbours are listed, so longer bonds may be left out."], "caution": "Some of these results are doubtful; see the notes after them.", "structure": {"cell": {"a": 6.223, "b": 6.202, "c": 14.113, "alpha": 102.58, "beta": 102.72, "gamma": 90.15}, "sites": [["Ba", "1a", 0, 0, 0], ["Ba", "1a", 0.0765, 0.5949, 0.2049], ["Ba", "1a", 0.2571, 0.7192, 0.4988], ["Ba", "1a", 0.3608, 0.33, 0.7046], ["Ba", "1a", 0.4715, 0.4784, 0.9981], ["Ba", "1a", 0.6008, 0.0655, 0.2035], ["Ba", "1a", 0.7262, 0.2461, 0.4979], ["Ba", "1a", 0.8286, 0.8477, 0.7054], ["Bi", "1a", 0.1631, 0.1576, 0.3516], ["Bi", "1a", 0.413, 0.9102, 0.8515], ["Bi", "1a", 0.6667, 0.6575, 0.3515], ["Bi", "1a", 0.916, 0.408, 0.8518], ["O", "1a", 0.0535, 0.4441, 0.023], ["O", "1a", 0.0491, 0.0437, 0.1922], ["O", "1a", 0.1678, 0.1463, 0.8376], ["O", "1a", 0.1688, 0.6629, 0.84], ["O", "1a", 0.2688, 0.275, 0.5112], ["O", "1a", 0.3658, 0.8406, 0.6916], ["O", "1a", 0.3941, 0.3863, 0.3307], ["O", "1a", 0.4061, 0.9184, 0.3534], ["O", "1a", 0.4531, -0.003, 0.0111], ["O", "1a", 0.63, 0.6256, 0.1806], ["O", "1a", 0.6601, 0.1586, 0.8648], ["O", "1a", 0.6593, 0.6765, 0.8617], ["O", "1a", 0.7124, 0.6956, 0.5205], ["O", "1a", 0.7844, 0.2838, 0.683], ["O", "1a", 0.9218, 0.398, 0.3492], ["O", "1a", 0.9362, 0.9281, 0.3752]], "relaxed_in": "r²SCAN", "starting_structure": "a guess, made by putting other elements into another crystal's structure, and relaxing or resizing it with learned potentials"}, "values": {"host_band_gap_eV": 0.66, "stable_charges": null, "transition_levels": [{"charges": "+1/-1", "above_valence_band_eV": null, "below_conduction_band_eV": null}]}, "ground_state": {"method": "r²SCAN", "program": "our DFT code", "energy_above_hull_meV_per_atom": 0, "magnetic_order": "none"}, "notes_on_the_results": {"notes": ["VASP then ran HSE06 on two of the defect's structures and on the perfect cell, with the atoms held. Those are the states that were stable in r²SCAN or might become so, and the hybrid hasn't tested any other charge. The valence-band top is the perfect cell's highest level, moved by r²SCAN's step from its k-point to the true top, and the gap of 0.7 eV is HSE06's by our DFT code. These values leave out spin–orbit coupling, which narrows the ground state's gap by 0.06 eV.", "As the Fermi level rises through the gap, the defect's charge seems to go from +1 to −1. (+1/−1) isn't settled: at a charge of 0, not every starting structure settled in the search for a distortion that traps its electron. Whatever that state's energy, the charges +1 and −1 cross 0.62 eV above the valence-band top and 0.05 eV below the conduction-band bottom, so the donor level is at least that deep. The charge of −1 may not be stable at all, since the state at a charge of 0 may lie lower.", "Counting from the valence-band top, the study from r²SCAN's energies, in the same gap, has (+1/−1) unsettled at 0.60 eV. Not all of that study's levels are settled.", "At a charge of +1, it has 3 Ba at 2.77 to 3.15 Å, 1 Bi at 2.82 Å and 2 O at 3.33 Å, where O had 1 Bi at 2.34 Å, 3 Ba at 2.51 to 2.74 Å and 2 O at 3.24 to 3.40 Å. At a charge of −1, it has 5 Ba at 2.79 to 3.34 Å, 1 Bi at 2.88 Å and 3 O at 3.23 to 3.37 Å, where O had 1 Bi at 2.34 Å, 3 Ba at 2.51 to 2.74 Å and 3 O at 3.24 to 3.40 Å, and lies 0.3 Å off the site, and one O atom has moved 1.0 Å away from the defect's site.", "At a charge of −1, HSE06 leaves a force of 0.7 eV/Å, net of any in the perfect cell, on an atom, so that state might gain up to some tenths of an eV by relaxing.", "Not every starting structure settled in the search for a distortion that traps an electron at a charge of +1, so a lower state at a charge of 0 may have been missed.", "The remaining notes are on the crystal's structure and ground state.", "In r²SCAN, a gap as narrow as this crystal's is often half the real one, or less."]}, "run_times": {"this_property": ["Our DFT code, r²SCAN single point (28 atoms, 24 k-points): 12 s on 16 vCPUs (AMD EPYC).", "Our DFT code, HSE06 single point with band energies (28 atoms, 32 k-points, bands at 4 k-points): 8.2 min on 32 vCPUs (AMD EPYC).", "Our DFT code, r²SCAN single point with band energies (28 atoms, 50 k-points, bands at 4 k-points): 29 s on 16 vCPUs (AMD EPYC).", "Our DFT code, r²SCAN DFPT Γ-point phonons, permittivity and Born charges with their ground state (28 atoms, 50 k-points, 147-point k-mesh for the density and further k-points of its own for the field's response): 24 min on 16 vCPUs (AMD EPYC).", "pydefect, finite-size charge corrections, 12 runs: 2 to 4 s each on 4 vCPUs (AMD EPYC), summing to 35 s.", "Its runs, timed or not, include those on the perfect crystal, and the semilocal search for the defect's structures."]}}